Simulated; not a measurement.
{"formula": "Ti4NiGaN2", "space_group": "P-6m2", "property": "relaxed structure and formation energy", "method": {"name": "r²SCAN", "program": "dft", "known_error": "On magnetic metals in our tests, it missed measured formation enthalpies by 0.08 eV per atom and volumes by 2% on average. Its competing phases and elements may have used any of our builds. Put on one zero, their energies agreed within 0.13 meV per atom in nine of ten, but about one magnetic run in fifty ended in another state."}, "notes": ["A learned potential took the relaxation's first steps, and DFT finished it. No distortion of lower symmetry was looked for, except any that an order of spins or orbitals brings, so the crystal may be unstable against one.", "The hull is built from a list of measured and predicted phases of these elements, in the same method. Most of those were relaxed by a learned potential and then loosely by DFT, which in a few left the potential's cell as it was.", "In our tests the cohesive energies of 22 transition metals missed by 0.4 eV per atom on average, and a compound carries its elements' errors in proportion.", "The states at the Fermi level are averaged over about 0.1 eV.", "A label such as Ti1 counts that element's sites, in the structure's order.", "Our list of phases has no other structure of this formula, so none was compared."], "caution": "Some of these results are doubtful; see the notes after them.", "values": {"formation_energy_eV_per_atom": -1.189, "energy_above_hull_meV_per_atom": 102, "cohesive_energy_eV_per_atom": 5.67, "band_gap_eV": 0.0, "states_at_fermi_level_per_eV_per_atom": 0.62, "unenhanced_sommerfeld_coefficient_mJ_per_K2_per_mol_of_atoms": 1.45, "density_g_per_cm3": 5.85, "volume_Å3_per_atom": 12.34, "magnetic_order": "ferromagnetic", "kind_of_order_is_decided_in_this_method": false, "net_moment_μB_per_formula_unit": 0.15, "dimensions_of_bonding": 3, "is_polar": false, "nearest_neighbours_Å": {"Ti–N": 2.07, "Ti–Ni": 2.59, "Ti–Ga": 2.77}, "neighbours": {"Ti1": "3 N at 2.07 Å, 3 Ga at 2.77 Å and 9 Ti (3 at 2.91 and 6 at 2.97 Å)", "Ti2": "3 N at 2.09 Å, 3 Ni at 2.59 Å and 9 Ti (3 at 2.91 and 6 at 2.97 Å)", "Ni": "6 Ti at 2.59 Å and 6 Ni at 2.97 Å [anticuboctahedron]", "Ga": "6 Ti at 2.77 Å and 6 Ga at 2.97 Å [anticuboctahedron]", "N": "6 Ti (3 at 2.07 and 3 at 2.09 Å) [NTi₆ octahedron]"}, "lowest_mixture_of_other_formulas": [{"formula": "Ti6N5", "space_group": "C2/m", "share_of_atoms": 0.344, "formation_energy_eV_per_atom": -1.854, "structure_is_from": "Alexandria"}, {"formula": "Ti3GaN", "space_group": "Cmcm", "share_of_atoms": 0.312, "formation_energy_eV_per_atom": -1.175, "structure_is_from": "OQMD"}, {"formula": "Ti3NiGa2N", "space_group": "Fd-3m", "share_of_atoms": 0.219, "formation_energy_eV_per_atom": -1.046, "structure_is_by_analogy": true}, {"formula": "TiNi3", "space_group": "P6_3/mmc", "share_of_atoms": 0.125, "formation_energy_eV_per_atom": -0.465, "structure_is_from": "the Materials Project"}], "energy_above_that_mixture_meV_per_atom": 102}, "structure": {"cell": {"a": 2.968, "c": 12.937}, "sites": [["Ti", "2g", 0, 0, 0.3322], ["Ti", "2h", "1/3", "2/3", 0.1505], ["Ni", "1a", 0, 0, 0], ["Ga", "1d", "1/3", "2/3", 0.5], ["N", "2i", "2/3", "1/3", 0.2424]], "relaxed_in": "r²SCAN", "before_relaxation": {"source": "a calculated one from the Open Quantum Materials Database", "space_group": "P-6m2", "cell": {"a": 2.976, "c": 12.977}, "sites": [["Ti", "2g", 0, 0, 0.3326], ["Ti", "2h", "1/3", "2/3", 0.1504], ["Ni", "1a", 0, 0, 0], ["Ga", "1d", "1/3", "2/3", 0.5], ["N", "2i", "2/3", "1/3", 0.2426]]}}, "notes_on_the_results": {"notes": ["Through its 3 N, each Ti shares edges with 3 Ti, and corners with 9 Ti (Ti–N–Ti 91 to 179°). That count leaves out Ni and Ga.", "The formation energy is relative to ω-Ti (lower in r²SCAN than its usual form), ferromagnetic fcc Ni, α-Ga and N₂ molecules.", "The magnetic order is undecided, since the lowest states are too close to rank with confidence. DFT often gives a metal weak moments that the real one lacks, so this one's may not be real."]}, "run_times": {"relaxation_and_ground_state": ["The learned potential PET-OMat, first guess at the structure, which DFT may not use (8 atoms): 9 s on 4 vCPUs (Intel Xeon).", "r²SCAN single point, 6 runs: from 12 s (8 atoms, 432 k-points, light settings) to 76 s (8 atoms, 1,156 k-points, spin-polarised) on 4 vCPUs (Intel Xeon), summing to 3.6 min.", "r²SCAN single point, 4 runs (spin-polarised): from 32 s (16 atoms, 578 k-points) to 1.7 min (32 atoms, 108 k-points, light settings) on 16 vCPUs (Intel Xeon), summing to 4.0 min.", "r²SCAN relaxation (8 atoms, 507 k-points, spin-polarised, 6 steps): 19 s on 16 vCPUs (Intel Xeon).", "r²SCAN single point with band energies (8 atoms, 1,156 k-points, bands at 174 k-points, spin-polarised): 32 s on 16 vCPUs (Intel Xeon).", "Together these used 93 vCPU-minutes."]}}